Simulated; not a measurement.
{"formula": "Rb2BeSiO4", "space_group": "Fddd", "property": "electric field gradients and quadrupole couplings", "method": {"name": "r²SCAN", "program": "dft", "known_error": "In our tests on 74 crystals, 83 quadrupole couplings of various elements lay typically 10% from the measured ones, and within 25% four times in five, though small ones can be far off."}, "notes": ["The gradients are for atoms at rest. Vzz is the tensor's principal value of largest size. A coupling is the size of eQVzz/h, for the isotope's tabulated quadrupole moment Q (Stone, IAEA, INDC(NDS)-0833, 2021).", "The remaining notes are on the crystal's structure and ground state.", "The gap in r²SCAN is typically 20 to 30% too narrow, by our tests."], "caution": "The crystal's structure or ground state is in some doubt; see the notes after the results.", "structure": {"origin_choice": 2, "cell": {"a": 4.434, "b": 11.487, "c": 20.181}, "sites": [["Rb", "16g", 0.125, 0.125, 0.2969], ["Be", "8a", 0.125, 0.125, 0.125], ["Si", "8b", 0.125, 0.125, 0.625], ["O", "32h", 0.1221, 0.2987, 0.8332]], "relaxed_in": "r²SCAN", "starting_structure": "a calculated one from the Alexandria database"}, "values": {"sites": {"Rb": {"Vzz_1e21_V_per_m2": 4.17, "asymmetry": 0.26, "Vzz_axis": "at 84° to its shortest bond (to O)", "isotope": "87Rb", "quadrupole_coupling_size_MHz": 13.4, "highest_NQR_line_MHz": 6.8}, "Be": {"Vzz_1e21_V_per_m2": 0.047, "asymmetry": 0.05, "isotope": "9Be", "quadrupole_coupling_size_MHz": 0.061, "highest_NQR_line_MHz": 0.03}, "Si": {"Vzz_1e21_V_per_m2": -2.75, "asymmetry": 0.26}, "O": {"Vzz_1e21_V_per_m2": 3.46, "asymmetry": 0.43, "isotope": "17O", "quadrupole_coupling_size_MHz": 2.14, "highest_NQR_line_MHz": 0.62}}}, "ground_state": {"method": "r²SCAN", "program": "dft", "energy_above_hull_meV_per_atom": 54, "magnetic_order": "none"}, "notes_on_the_results": {"notes": ["The remaining notes are on the crystal's structure and ground state.", "The crystal lies 54 meV per atom above another structure of this formula, one from our own calculations in space group Cmc2_1."]}, "run_times": {"this_property": ["r²SCAN single point with electric field gradients (16 atoms, 160 k-points): 21 s on 4 vCPUs (Intel Xeon)."]}}